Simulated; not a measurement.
{"formula": "InGa3As4", "space_group": "P-43m", "property": "point defect", "of": {"defect": "Ga on In's site"}, "method": {"name": "HSE06 supercell at one k-point, with the atoms held where r²SCAN+rVV10 left them after a search in PBEsol, and corrected for its size", "program": "VASP 6.6.1, with our DFT code for the band gap and the permittivities, and pydefect 0.10.1 for the correction", "known_error": "This sort of defect wasn't checked systematically, but donors' levels deeper than 0.1 eV were 0.3 eV from measured ones on average, and anion vacancies' 0.5 eV."}, "notes": ["Charges from +2 to −2 were calculated, in a supercell of 48 atoms whose images lie 10.0 Å apart. There, at one mean-value k-point, away from Γ, VASP relaxed 13 defect structures with PBEsol, and then, with r²SCAN+rVV10, the best at each charge that the defect held. A relaxation stops, often at its first step in the second functional, once it is predicted to gain under 4 meV more in the first or 8 meV in the second, and that gain is counted. One that runs out of steps may have up to 50 meV left. The size correction (after Kumagai and Oba) uses a static permittivity of 14.3.", "VASP then ran HSE06 on one of the defect's structures and on the perfect cell, with the atoms held. Those are the states that were stable in r²SCAN or might become so, and the hybrid hasn't tested any other charge. The valence-band top is the perfect cell's highest level, moved by r²SCAN's step from its k-point to the true top, and the gap of 1.0 eV is HSE06's by our DFT code.", "An electron that might trap itself beside it wasn't sought. Only the nearest neighbours are listed, so longer bonds may be left out."], "caution": "The crystal's structure or ground state is in some doubt; see the notes after the results.", "values": {"host_band_gap_eV": 1.0, "stable_charges": [0], "transition_levels": []}, "structure": {"cell": {"a": 5.757}, "sites": [["In", "1a", 0, 0, 0], ["Ga", "3c", 0, 0.5, 0.5], ["As", "4e", 0.2596, 0.2596, 0.2596]], "relaxed_in": "r²SCAN+rVV10", "starting_structure": "an ordered model of a disordered alloy, made by putting other elements into a structure from the Materials Project or the Crystallography Open Database and relaxing it with the learned potential PET-OMat"}, "ground_state": {"method": "r²SCAN+rVV10", "program": "our DFT code", "energy_above_hull_meV_per_atom": 20, "magnetic_order": "none"}, "notes_on_the_results": {"notes": ["The defect is neutral at every Fermi level, with no level found in the gap. No positive state was found to be stable in the gap. No negative state was found to be stable in the gap.", "Counting from the valence-band top, the study from r²SCAN+rVV10's energies, in the same gap, has no level in the gap.", "At a charge of 0, it has 4 As at 2.45 Å, where In had 4 As at 2.59 Å.", "The remaining notes are on the crystal's structure and ground state.", "At its size, the gap in r²SCAN+rVV10 is typically 20 to 40% too narrow, by our tests, and can be under half the real one."]}, "run_times": {"this_property": ["Our DFT code, r²SCAN single point, 2 runs (8 atoms): 5 s (54 k-points) and 7 s (256 k-points) on 4 vCPUs (AMD EPYC).", "Our DFT code, r²SCAN single point with band energies, 3 runs (8 atoms): from 5 s (128 k-points, bands at 2 k-points) to 11 s (128 k-points, bands at 48 k-points) on 4 vCPUs (AMD EPYC), summing to 21 s.", "Our DFT code, HSE06 single point with band energies (8 atoms, 5×5×5 k-mesh, bands at 1 k-point): 36 s on 16 vCPUs (AMD EPYC).", "Our DFT code, r²SCAN DFPT Γ-point phonons, permittivity and Born charges with their ground state (8 atoms, 256 k-points, 256-point k-mesh for the density and further k-points of its own for the field's response): 33 s on 16 vCPUs (AMD EPYC).", "pydefect, finite-size charge corrections, 13 runs: 2 to 3 s each on 4 vCPUs, summing to 29 s.", "Its runs, timed or not, include those on the perfect crystal, and the semilocal search for the defect's structures."]}}